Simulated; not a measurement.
{"property": "formation energy and charge levels of a defect in a 2D semiconductor or insulator", "host": "monolayer MoSi₂N₄ (MoSi₂N₄ type (α₁))", "formula": "MoSi2N4", "defect": "Ti on a site of Mo", "symbol": "Ti_Mo", "series": ["Atoms on a site of Mo, in monolayer MoSi₂N₄, with what is put in changing", "Monolayers with Ti on the site of a cation, with the host changing"], "method": "Plane-wave PAW DFT in our DFT code, on a free-standing monolayer that repeats only in its plane, with no symmetry and no vibrations. r²SCAN+rVV10 made 59 rough relaxations in a cell of 112 sites at one k-point, from different sites, remade bonds, random moves and net spins, and from the lowest neutral shapes among 120 relaxations in a learned potential. The search had no starts from the learned potential PET-MAD. In 3,051 other cases its starts gave a neutral form over 0.1 eV (4% of a typical gap) below the other first starts' in 1.0%, and such a form of another defect in 2.4%. That test covered only neutral states. r²SCAN+rVV10 relaxed the lowest few at each charge in the main cell of 252 sites at Γ, and HSE06, which has no dispersion here, relaxed the lowest few of those, and each charge's shape at the next. r²SCAN+rVV10 also tried HSE06's lowest. rev-vdW-DF2 relaxed only r²SCAN+rVV10's lowest, or failing that HSE06's. Each of these three functionals has its own lattice, which is held. Forces were brought under 0.025 eV/Å. The charges from −2 to +2 were tried. The screened hybrid is a single point on HSE06's structure. It is r²SCAN with a share of exact exchange that follows the sheet's calculated screening, from 10% at short range to 100% at long range. Spin–orbit coupling is only in the values that name it, which are single points with any moment along the normal. Each listed charge's lowest state in the main cell was tested by our DFT code's search for lower electronic states. A charged cell is corrected to a lone defect by our own form of the dielectric-slab correction (after Komsa and others, Phys. Rev. X 4, 031044), with r²SCAN+rVV10's static polarisabilities and the far atoms' potentials.", "lab_check_and_known_error": "This kind missed its lab check for levels, sites and ionisation energies, and passed it for the type of doping. The levels were measured by tunnelling in Mo and W dichalcogenides on substrates, while these sheets are free, and are themselves uncertain by 0.1 to 0.35 eV. With spin–orbit shifts added, HSE06's one-electron levels missed 21 measured depths by 0.30 eV on average (14% of the gap, against a mark of 10%), mostly by being shallower, and ordered 87% of clearly different pairs rightly. Its charge transition levels missed 12 by 0.29 eV (15%), the screened hybrid's by 0.27 (14%), and both ordered only 55% rightly. HSE06 had the measured type of doping in 24 of 26 cases, and the site, shape or spin in 10 of 14, some of them measured on thicker crystals, and two hosts' ionisation energies missed by 3% on average. Before doubtful measurements were set aside those were 25 of 29, 10 of 15 and, for three hosts, 6%. No formation energy was checked against a measurement. In r²SCAN+rVV10, and mostly in Mo and W dichalcogenides, a cell about twice as large moved formation energies and levels by 0.02 eV on average (under 1% of the mean energy or gap), though a shallow carrier's can move by 0.2. In that functional VASP repeated 49 formation energies to 0.02 eV on average (0.7% of their mean size), and 99 levels to under 0.01 eV (0.3% of the gap). In 59 cases from across this kind, a search with three times the starts found an HSE06 state that was over 0.1 eV lower (4% of a typical gap) at 10 of 195 charges, by up to 0.85 eV, though at none in a Mo or W dichalcogenide.", "definitions": "A defect counts as named while its guests stay near their sites and no other atom leaves its own by most of a bond. Other defects of the same atoms, such as swaps, weren't searched in full. Charge transition levels are thermodynamic, between the lowest shapes and spins found at each charge, and include the weakly screened energy of charging a sheet in vacuum. Of the band gaps, only the screened hybrid's and G₀W₀'s have that energy too, so a level just beyond another method's edge (a negative depth) can be inside a free sheet's gap. The screened hybrid's depths can be a few tenths of an eV too large, as its gap is mostly wider than G₀W₀'s and lacks spin–orbit coupling. A substrate or a dielectric would narrow the gap, and make donors and acceptors shallower. A carrier spreads over the cell if its mean weight on the outer half of the atoms is over 60% of that on all. A charge that is only such a carrier isn't counted, and a method that doesn't hold a charge has no value for its levels. A defect that is positive at mid-gap acts as a donor, and one that is negative as an acceptor, while a neutral one may still be a deep trap. There two charges are given where a level lies within 0.1 eV, and a neutral defect's spread carrier counts as given up. The screening length is 2π times the in-plane polarisability. One-electron levels are Kohn–Sham eigenvalues above that method's valence band, aligned by the far atoms with no charge correction. They're among the ten bands on either side of the last filled one, less those that spread over the cell. Without spin or spin–orbit coupling each holds two electrons. HSE06's solid reservoirs have r²SCAN+rVV10's cells, which are scaled to its own minimum unless they hold layers, chains or molecules. In a limit that is rich in one of the host's elements, the monolayer sets the other's, and no further compound is considered. A method in which the monolayer is unstable against its elements has no such limits. Heights count from the bent sheet, and nearest atoms are in Å from the defect's middle, with z along the normal. Moments are Hirshfeld's. A small v is a vacancy.", "notes": ["At the charge +2, r²SCAN+rVV10 didn't hold a further hole at the defect.", "In the screened hybrid the charge +1 is stable over less than 0.15 eV, which is within the method's error."], "host_values": {"lattice_constants_Å": {"HSE06": [2.883], "r²SCAN+rVV10": [2.89], "rev-vdW-DF2": [2.903]}, "bonds_in_HSE06_Å": {"Si–N": [1.73, 1.74], "Mo–N": [2.07]}, "band_gap_eV": {"HSE06": 2.28, "screened hybrid": 2.85, "r²SCAN+rVV10": 1.9, "rev-vdW-DF2": 1.77, "r²SCAN+rVV10 with spin–orbit coupling": 1.9, "G₀W₀ from r²SCAN, on HSE06's structure": 2.65}, "valence_band_from_the_vacuum_eV": {"HSE06": -5.79, "screened hybrid": -6.03, "r²SCAN+rVV10": -5.47, "rev-vdW-DF2": -5.58, "r²SCAN+rVV10 with spin–orbit coupling": -5.47}, "static_screening_length_in_r²SCAN+rVV10_Å": 49.4, "formation_energy_eV_per_formula_unit": {"HSE06": -7.01, "r²SCAN+rVV10": -7.9, "rev-vdW-DF2": -7.17}}, "formation_energy_when_neutral_eV": {"from hcp Ti and bcc Mo": {"HSE06": -0.17, "r²SCAN+rVV10": -0.37, "rev-vdW-DF2": -0.32}}, "charge_with_the_Fermi_level_at_mid_gap": {"HSE06": "-1", "screened hybrid": "-1", "r²SCAN+rVV10": "-1", "rev-vdW-DF2": "-1"}, "charges_stable_within_the_gap": {"HSE06": [0, -1, -2], "screened hybrid": [1, 0, -1, -2]}, "charge_transition_levels": [{"transition": "(+1/0)", "from_the_vacuum_eV": {"HSE06": -6.08, "screened hybrid": -6.02}, "above_the_valence_band_eV": {"HSE06": -0.28, "screened hybrid": 0.01}, "below_the_conduction_band_eV": {"HSE06": 2.57, "screened hybrid": 2.84}}, {"transition": "(0/-1)", "from_the_vacuum_eV": {"HSE06": -5.0, "screened hybrid": -4.96, "r²SCAN+rVV10": -4.85, "rev-vdW-DF2": -4.96, "r²SCAN+rVV10 with spin–orbit coupling": -4.85}, "above_the_valence_band_eV": {"HSE06": 0.79, "screened hybrid": 1.07, "r²SCAN+rVV10": 0.63, "rev-vdW-DF2": 0.62, "r²SCAN+rVV10 with spin–orbit coupling": 0.63}, "below_the_conduction_band_eV": {"HSE06": 1.49, "screened hybrid": 1.78, "r²SCAN+rVV10": 1.28, "rev-vdW-DF2": 1.15, "r²SCAN+rVV10 with spin–orbit coupling": 1.27}}, {"transition": "(-1/-2)", "from_the_vacuum_eV": {"HSE06": -4.0, "screened hybrid": -3.95, "r²SCAN+rVV10": -3.88, "rev-vdW-DF2": -4.05, "r²SCAN+rVV10 with spin–orbit coupling": -3.88}, "above_the_valence_band_eV": {"HSE06": 1.8, "screened hybrid": 2.08, "r²SCAN+rVV10": 1.6, "rev-vdW-DF2": 1.53, "r²SCAN+rVV10 with spin–orbit coupling": 1.59}, "below_the_conduction_band_eV": {"HSE06": 0.49, "screened hybrid": 0.77, "r²SCAN+rVV10": 0.31, "rev-vdW-DF2": 0.23, "r²SCAN+rVV10 with spin–orbit coupling": 0.31}}], "agreement_of_the_methods": "HSE06, r²SCAN+rVV10 and rev-vdW-DF2 agree on the sign of the formation energy from the elements, and span 0.20 eV, or 54% of the largest. HSE06, screened hybrid, r²SCAN+rVV10 and rev-vdW-DF2 agree on its charge at mid-gap. From the vacuum, the 2 functionals' (+1/0) levels span 0.06 eV, or 3% of HSE06's gap. From the vacuum, the 4 functionals' (0/-1) levels span 0.15 eV, or 7% of HSE06's gap. From the vacuum, the 4 functionals' (-1/-2) levels span 0.17 eV, or 7% of HSE06's gap.", "states": [{"charge": 1, "method": "HSE06", "net_spin_μB": 1, "structure": "One Ti lies on a site of Mo, with 6 N at 2.06 (×2) and 2.08 (×4) Å and 6 Mo at 2.91 Å.", "largest_moments_μB": ["Mo 0.25", "Mo 0.25", "Mo 0.24", "Mo 0.24", "Mo -0.18", "Mo -0.18", "Ti 0.15"], "Bader_charges_e": ["Ti +1.97"], "one_electron_levels_in_the_gap_eV": {"HSE06": ["0.51: up, empty, 48% on Mo, 33% on N, 14% on Ti, 5% on Si", "0.27: down, empty, 57% on Mo, 31% on N, 10% on Ti", "0.77: down, empty, 46% on Mo, 32% on N, 16% on Ti, 6% on Si"]}, "charge_correction_eV": 1.07, "nearest_atoms": ["Ti 0.00 0.00 0.00", "N 1.45 -0.84 1.20", "N 1.45 -0.84 -1.20", "N 0.00 1.69 1.21", "N -1.46 -0.85 1.21", "N -1.46 -0.85 -1.21", "N 0.00 1.69 -1.21", "Mo -1.44 2.52 0.00", "Mo -2.91 -0.01 0.00", "Mo -1.48 -2.51 0.00", "Mo 1.43 2.54 0.00", "Mo 1.47 -2.52 0.00", "Mo 2.92 -0.02 0.00"]}, {"charge": 0, "method": "HSE06", "net_spin_μB": 0, "structure": "One Ti lies on a site of Mo, with 6 N at 2.07 Å and 6 Mo at 2.90 Å.", "Bader_charges_e": ["Ti +1.95"], "one_electron_levels_in_the_gap_eV": {"HSE06": ["0.67: empty, 46% on Mo, 33% on N, 15% on Ti, 6% on Si"], "r²SCAN+rVV10 with spin–orbit coupling": ["0.32 (×2): empty"]}, "nearest_atoms": ["Ti 0.00 0.00 0.00", "N 0.00 1.69 1.20", "N 0.00 1.69 -1.20", "N 1.46 -0.85 1.20", "N 1.46 -0.85 -1.20", "N -1.46 -0.85 1.20", "N -1.46 -0.85 -1.20", "Mo -1.44 2.52 0.00", "Mo 1.46 -2.51 0.00", "Mo 2.90 -0.01 0.00", "Mo 1.44 2.52 0.00", "Mo -2.90 -0.01 0.00", "Mo -1.46 -2.51 0.00"], "next_states_found": [{"higher_by_eV": {"HSE06": 0.22}, "net_spin_μB": 2, "structure": "One Ti lies on a site of Mo, with 6 N at 2.07 Å and 6 Mo at 2.87 (×2), 2.91 (×2) and 2.93 (×2) Å."}]}, {"charge": -1, "method": "HSE06", "net_spin_μB": 1, "structure": "One Ti lies on a site of Mo, with 6 N at 2.07 Å and 6 Mo at 2.89 Å.", "largest_moments_μB": ["Ti 0.19", "Mo 0.10", "Mo 0.10", "Mo 0.09", "Mo 0.09", "Mo 0.09", "Mo 0.09"], "Bader_charges_e": ["Ti +1.92"], "one_electron_levels_in_the_gap_eV": {"HSE06": ["0.30: up, filled, 48% on Mo, 33% on N, 13% on Ti, 6% on Si", "0.04 (×2): down, filled, 58% on Mo, 32% on N, 8% on Ti", "1.03: down, empty, 48% on Mo, 33% on N, 13% on Ti, 6% on Si"], "r²SCAN+rVV10 with spin–orbit coupling": ["0.05: filled", "0.31: filled", "0.60: empty"]}, "charge_correction_eV": 1.1, "nearest_atoms": ["Ti 0.00 0.00 0.00", "N -1.45 -0.84 -1.21", "N 0.00 1.68 1.21", "N 0.00 1.68 -1.21", "N -1.45 -0.84 1.21", "N 1.46 -0.84 1.21", "N 1.46 -0.84 -1.21", "Mo -1.44 2.51 0.00", "Mo -2.89 -0.01 0.00", "Mo 1.45 -2.50 0.00", "Mo 2.90 -0.01 0.00", "Mo 1.44 2.51 0.00", "Mo -1.45 -2.50 0.00"]}, {"charge": -2, "method": "HSE06", "net_spin_μB": 0, "structure": "One Ti lies on a site of Mo, with 6 N at 2.07 Å and 6 Mo at 2.89 Å.", "Bader_charges_e": ["Ti +1.92"], "one_electron_levels_in_the_gap_eV": {"HSE06": ["0.10 (×2): filled, 58% on Mo, 33% on N, 7% on Ti", "0.63: filled, 48% on Mo, 33% on N, 14% on Ti, 6% on Si"], "r²SCAN+rVV10 with spin–orbit coupling": ["0.08 (×2): filled", "0.16 (×2): filled", "0.62 (×2): filled"]}, "charge_correction_eV": 4.43, "nearest_atoms": ["Ti 0.00 0.00 0.00", "N -1.44 -0.83 -1.22", "N 0.00 1.66 1.22", "N 0.00 1.67 -1.22", "N 1.44 -0.83 1.22", "N 1.44 -0.83 -1.23", "N -1.44 -0.83 1.22", "Mo -1.45 2.50 0.00", "Mo 1.44 -2.50 0.00", "Mo 2.89 0.00 0.00", "Mo 1.45 2.50 0.00", "Mo -2.89 0.00 0.00", "Mo -1.44 -2.50 0.00"]}], "run_times": ["r²SCAN+rVV10 single point in our DFT code (112 atoms): 21 s on 4 vCPUs (AMD EPYC).", "r²SCAN+rVV10 rough relaxations of the search, up to eight in turn, in our DFT code, 15 runs (112 atoms): 93 to 2,396 s each on 4 vCPUs (AMD EPYC 9755).", "relaxations with a learned potential, and not DFT (112 atoms): 11 s on one shared H100.", "r²SCAN+rVV10 single point in our DFT code, 5 runs (252 atoms): 46 to 270 s each on 16 vCPUs (AMD EPYC, AMD EPYC 9755).", "r²SCAN+rVV10 relaxation in our DFT code, 8 runs (252 atoms): 127 to 459 s each on 16 vCPUs (AMD EPYC 9755).", "HSE06 single point in our DFT code (252 atoms): 15 s on one H200.", "HSE06 relaxation in our DFT code, 6 runs (252 atoms): 15 to 29 s each on one H100.", "HSE06 search for a lower electronic state in our DFT code, 4 runs (252 atoms): 60 to 94 s each on one H100.", "screened hybrid single point in our DFT code (252 atoms): 31 s on one H200.", "screened hybrid single point with a search for a lower electronic state in our DFT code, 4 runs (252 atoms): 56 to 250 s each on one H100.", "rev-vdW-DF2 single point in our DFT code (252 atoms): 52 s on 16 vCPUs (AMD EPYC).", "rev-vdW-DF2 relaxation with a search for a lower electronic state in our DFT code, 4 runs (252 atoms): 184 to 791 s each on 16 vCPUs (AMD EPYC 9755).", "r²SCAN+rVV10 search for a lower electronic state in our DFT code, 3 runs (252 atoms): 702 to 1,109 s each on 16 vCPUs (AMD EPYC 9755).", "r²SCAN+rVV10 spin–orbit single point in our DFT code (252 atoms): 25 s on one H200.", "r²SCAN+rVV10 spin–orbit single point with a search for a lower electronic state in our DFT code, 3 runs (252 atoms): 26 to 46 s each on one H100."]}